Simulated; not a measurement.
{"formula": "AgV2O6", "space_group": "C2/c", "property": "magnetic ground state among collinear orders", "method": {"name": "r²SCAN", "program": "dft", "known_error": "On insulators without a U in our tests, it told rightly whether a magnet has a net moment or is an antiferromagnet in 124 of 135, missed measured ordered moments by 0.4 μB on average, and gave an order to 9 of 22 that really have none. Its competing phases and elements may have used any of our builds. Put on one zero, their energies agreed within 0.13 meV per atom in nine of ten, but about one magnetic run in fifty ended in another state."}, "notes": ["The moments are spins alone, and a site's is that within a sphere whose radius is about 0.4 of its atom's shortest bond.", "A label such as O1 counts that element's sites, in the structure's order."], "caution": "Some of these results are doubtful; see the notes after them.", "values": {"magnetic_order": "antiferromagnetic", "kind_of_order_is_decided_in_this_method": true, "net_moment_μB_per_formula_unit": 0.0, "site_moments_μB": {"Ag": [0.41, -0.41], "O1": [0.07, -0.07]}, "list_of_orders": [{"order": "the ground state's order (spins opposed in all of the Ag–Ag pairs at 3.46 Å, all at 5.76 Å, none at 5.80 Å and none at 7.17 Å)", "energy_meV_per_magnetic_atom": -28}, {"order": "spins opposed in all of the Ag–Ag pairs at 3.46 Å, half at 5.76 Å, none at 5.80 Å and half at 7.17 Å", "energy_meV_per_magnetic_atom": -23}, {"order": "spins opposed in half of the Ag–Ag pairs at 3.46 Å, all at 5.76 Å, all at 5.80 Å and half at 7.17 Å", "energy_meV_per_magnetic_atom": -19.5}, {"order": "spins opposed in all of the Ag–Ag pairs at 3.46 Å, none at 5.76 Å, none at 5.80 Å and all at 7.17 Å", "energy_meV_per_magnetic_atom": -18.3}, {"order": "parallel spins", "energy_meV_per_magnetic_atom": 0}]}, "structure": {"cell": {"a": 10.997, "b": 9.182, "c": 5.803, "beta": 113.76}, "sites": [["Ag", "4e", 0, 0.1055, 0.25], ["V", "8f", 0.212, 0.4111, 0.2328], ["O", "8f", 0.1191, 0.0839, 0.6338], ["O", "8f", 0.1525, 0.4936, 0.9319], ["O", "8f", 0.1607, 0.2426, 0.2067]], "relaxed_in": "r²SCAN", "starting_structure": "a calculated one from the Alexandria database"}, "ground_state": {"method": "r²SCAN", "program": "dft", "energy_above_hull_meV_per_atom": 59}, "notes_on_the_results": {"notes": ["By their coarse meshes of k-points, the list's energies can be several meV off.", "In a separate calculation of its elastic constants at 0 K, a strain lowered the structure's energy, so it came out mechanically unstable. These values are for it undistorted.", "Another structure of this formula, one built by analogy with a form of CuV₂O₆, in space group P-1, lies 42 meV per atom below the crystal.", "Spins are opposed in all of the Ag–Ag pairs at 3.49 Å. The spins form alternating (001) layers, 2.7 Å apart.", "This is the lowest state found from 11 collinear starts. The list's distances and energies, per Ag, are from rougher runs with fewer k-points, on the structure relaxed from parallel spins. With the two compared states relaxed and with the full k-points, this state lies 32 meV per Ag below parallel spins. The list leaves out further states, from −14.6 up.", "Without a U, the gap in r²SCAN of a compound with moments on an open d shell can be several times too narrow."]}}